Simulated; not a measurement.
{"formula": "Ba3CaMo2O9", "space_group": "C2", "property": "magnetic ground state among collinear orders", "method": {"name": "r²SCAN+U (U = 2.7 eV on Mo)", "program": "dft", "known_error": "On oxides and halides with a U in our tests, it told rightly whether a magnet has a net moment or is an antiferromagnet in 158 of 184, missed measured ordered moments by 0.3 μB on average, and gave an order to 10 of 11 that really have none. Its competing phases and elements may have used one too. Put on one zero, their energies agreed within 0.13 meV per atom in nine of ten, but about one magnetic run in fifty ended in another state."}, "notes": ["The moments are spins alone, and a site's is that within a sphere whose radius is about 0.4 of its atom's shortest bond. That holds only a third to three quarters of a 4d or 5d ion's spin.", "A label such as O5 counts that element's sites, in the structure's order.", "The gap in r²SCAN+U may be too narrow, but a U on Mo or W can also open a gap in a crystal that is really a metal.", "A U can give moments to a compound with one d electron that really has none, as it does the metal SrVO₃, and VO₂, whose ions really pair.", "With a U, an order of the d orbitals can distort a crystal far more than it really does."], "caution": "Some of these results are doubtful; see the notes after them.", "structure": {"cell": {"a": 10.27, "b": 5.846, "c": 7.241, "beta": 90.74}, "sites": [["Ba", "2a", 0, 0, 0], ["Ba", "4c", 0.1671, 0.4936, 0.3319], ["Ca", "2b", 0, 0.996, 0.5], ["Mo", "4c", 0.1653, 0.4944, 0.8327], ["O", "2a", 0, 0.5008, 0], ["O", "4c", 0.0874, 0.263, 0.6848], ["O", "4c", 0.0919, 0.7333, 0.6954], ["O", "4c", 0.1796, 0.9895, 0.3193], ["O", "4c", 0.2452, 0.2808, 0.0043]], "relaxed_in": "r²SCAN+U (U = 2.7 eV on Mo)", "starting_structure": "a calculated one from the Alexandria database"}, "values": {"magnetic_order": "antiferromagnetic", "kind_of_order_is_decided_in_this_method": true, "net_moment_μB_per_formula_unit": 0.0, "site_moments_μB": {"Mo": [0.48, -0.48], "O5": [0.03, -0.03], "O3": [0.04, -0.04], "O2": [0.04, -0.04], "O4": [0.04, -0.04]}, "list_of_orders": [{"order": "the ground state's order (spins opposed in none of the Mo–Mo pairs at 4.16 Å, all at 4.20 Å and 1/3 at 5.85 Å)", "energy_meV_per_magnetic_atom": -7.7}, {"order": "spins opposed in all of the Mo–Mo pairs at 4.16 Å, none at 4.20 Å and 1/3 at 5.85 Å", "energy_meV_per_magnetic_atom": -7.2}, {"order": "spins opposed in none of the Mo–Mo pairs at 4.16 Å, all at 4.20 Å and none at 5.85 Å", "energy_meV_per_magnetic_atom": -6.0}, {"order": "spins opposed in all of the Mo–Mo pairs at 4.16 Å, none at 4.20 Å and none at 5.85 Å", "energy_meV_per_magnetic_atom": -5.4}, {"order": "parallel spins", "energy_meV_per_magnetic_atom": 0}, {"order": "spins opposed in all of the Mo–Mo pairs at 4.16 Å, all at 4.20 Å and none at 5.85 Å", "energy_meV_per_magnetic_atom": 13.0}]}, "ground_state": {"method": "r²SCAN+U", "program": "dft", "energy_above_hull_meV_per_atom": 10}, "notes_on_the_results": {"notes": ["By their coarse meshes of k-points, the list's energies can be several meV off.", "The crystal's relaxation began in space group P-3m1 with 15 atoms in the primitive cell, and didn't keep that symmetry.", "Spins are parallel out to 4.16 Å, and opposed in all of the Mo–Mo pairs at 4.20 Å and in 1/3 at 5.85 Å. The spins form (100) layers 1.7 to 3.4 Å apart, two up and two down. The pairs that O bridges at over 140° are Mo–O–Mo at 4.16 Å (171°), all parallel; and Mo–O–Mo at 4.20 Å (178°), all opposed.", "This is the lowest state found from ten collinear starts. The list's distances and energies, per Mo, are from rougher runs with fewer k-points, on the structure relaxed from parallel spins. With the full k-points, and relaxed only where that promised a gain, this state lies 7.7 meV per Mo below parallel spins. Relaxing this order promised next to no gain, so its structure is the one to which the parallel start relaxed. The list leaves out further states, from +1.0 up.", "The electrons with a U may settle in several states, and this is the lowest that a search found in this cell. The orbitals with a U have less symmetry than the starting structure, and the atoms were free to follow. A run that starts from free atoms' orbitals, with high parallel spins, ends instead in a metal. That lies 5 meV per atom above the lowest state that a search of the orbitals finds, with both on a starting guess that a learned potential had relaxed and DFT hadn't."]}}